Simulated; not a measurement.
{"formula": "LiMgPO4", "space_group": "Pnma", "property": "lattice thermal conductivity", "of": {"temperature_K": 600}, "method": {"name": "the phonons' Boltzmann equation with three-phonon, four-phonon and isotope scattering, and wave-like tunnelling between branches, on forces from r²SCAN", "program": "The DFT code, phono3py 4.13 and FourPhonon 1.3, with our own scripts for the force constants", "known_error": "In our tests near 300 K, some in PBEsol, crystals that were too anharmonic for this method or had imaginary modes came out at 0.3 to 4 times the measured value."}, "notes": ["An element's sites are numbered in the order in which the structure lists them.", "Wavevectors q are in the reciprocal axes of the conventional cell.", "The remaining notes are on the crystal's structure and ground state.", "The gap in r²SCAN is typically 20 to 30% too narrow, by our tests."], "caution": "Some of these results are doubtful; see the notes after them.", "structure": {"cell": {"a": 10.118, "b": 5.891, "c": 4.679}, "sites": [["Li", "4a", 0, 0, 0], ["Mg", "4c", 0.2226, 0.25, 0.4821], ["P", "4c", 0.4057, 0.25, 0.9165], ["O", "4c", 0.0478, 0.25, 0.7012], ["O", "4c", 0.3996, 0.25, 0.242], ["O", "8d", 0.1658, 0.5432, 0.2791]], "relaxed_in": "r²SCAN", "starting_structure": "a measured one from the Crystallography Open Database"}, "values": {"conductivity_W_per_m_K": null}, "ground_state": {"method": "r²SCAN", "program": "dft", "energy_above_hull_meV_per_atom": 0, "magnetic_order": "none"}, "notes_on_the_results": {"notes": ["The conductivity isn't settled, since at 600 K the calculated widths of its phonons are on average 9.1% of their frequencies, and we trust this perturbation theory only up to 8%. Without four-phonon scattering, whose calculated rates are unsure once they are so high, the mean width would be 4.7%. The fitted force constants give no imaginary phonon.", "The solution itself came to 2.93 W/(m K), as a mean over directions. That and the figures below may be far off, and count as no values. In our tests, crystals that were too anharmonic mostly came out at 0.4 to 0.9 times their measured conductivities, but CuI at 4 times. The force constants were fitted to the forces in 50 randomly displaced supercells, with Born charges found by perturbation theory with r²SCAN.", "By direction, the solution came to 2.48 W/(m K) along a, 3.32 along b and 2.99 along c.", "The heat capacity is 3.63 MJ/(m³ K). In displacements as large as classical thermal motion's, the cubic forces are 19% of the harmonic ones. The strongest bonds set that figure, which says little of a loosely held atom. Over all the modes, most of which carry little heat, the phonons' widths are on average 9.1% of their frequencies, and would be 4.7% without four-phonon scattering. Four-phonon collisions make 19% of the scattering of those that carry the heat.", "Half of the heat is carried by phonons below 101 cm⁻¹, and nine tenths below 390, in a spectrum that reaches 1189 and whose widest gap runs from 670 to 947. Half is carried by free paths of over 7.1 nm, in modes that hold 0.91% of the heat capacity. Half is carried by phonons that are faster than 4.3 km/s, and half by those that live longer than 1.6 ps. These medians follow whichever modes still carry the heat, so more scattering can raise them.", "By frequency, in steps of 200 cm⁻¹ from zero, the shares of the heat are 85, 5, 2, 0, 0 and 7%. By branch, counted from the lowest at each wavevector, the first 6 carry 18, 31, 18, 7, 6 and 1%, and the other 78 together 19%.", "These are the 8 modes with the largest shares of the heat on this mesh of 189 wavevectors, each with its number of equivalent wavevectors, its frequency, speed and lifetime, and their joint share: branch 2 at q = (0, 1/7, 1/9), ×4, 58 cm⁻¹, 5.0 km/s, 11 ps, 5.5%; branch 3 at q = (0, 1/7, 0), ×2, 63 cm⁻¹, 7.5 km/s, 5.7 ps, 3.7%; branch 2 at q = (1/3, 0, 1/9), ×4, 65 cm⁻¹, 4.6 km/s, 6.5 ps, 3.6%; branch 3 at q = (0, 0, 1/9), ×2, 67 cm⁻¹, 8.2 km/s, 4.7 ps, 3.5%; branch 2 at q = (1/3, 1/7, 1/9), ×8, 77 cm⁻¹, 4.7 km/s, 3.4 ps, 3.3%; branch 1 at q = (1/3, 1/7, 0), ×4, 60 cm⁻¹, 4.3 km/s, 4.8 ps, 2.3%; branch 2 at q = (0, 1/7, 0), ×2, 39 cm⁻¹, 4.8 km/s, 7.8 ps, 2.0%; branch 1 at q = (1/3, 1/7, 1/9), ×8, 69 cm⁻¹, 4.2 km/s, 2.4 ps, 1.9%. The modes nearest Γ also stand for the longer waves that the mesh misses, so their shares, and those of the lowest frequencies, depend on the mesh. The four-phonon rates are sampled at random, so the lifetime and share of a mode that is scattered mostly that way can be far off.", "It would be 27% higher without four-phonon scattering, 1% higher with one isotope of each element, and the same by relaxation times. Tunnelling between modes gives 26% of it, or 0.76 W/(m K), which is left out of the shares of the heat above. Our own correction for the longest sound waves, which phono3py's mesh samples poorly, gives 11% of the conductivity. In grains of 100 nm, whose walls scatter every phonon, it is 2.66 W/(m K), or 91% as much. That includes 0.76 W/(m K) of tunnelling, which was calculated again with the walls' scattering added to the modes' widths. Of the heat in those grains, tunnelling aside, half is carried below 112 cm⁻¹ and nine tenths below 548, and the lowest three branches carry 63%. With tunnelling, the conductivity within such a grain is 2.30 W/(m K) along a, 2.99 along b and 2.68 along c. Tunnelling isn't calculated again for the mean values without four-phonon scattering and with one isotope of each element, but is held at 0.76 W/(m K).", "By the fitted force constants, the lowest optical mode at Γ is 122 cm⁻¹, moving the atoms mostly along b, with 50% of its kinetic energy on O (26% on O3 and 13% on O1), 28% on P and 13% on Li; and the lowest mode of the waves that double the cell, at q = (1/2, 0, 0), is 74 cm⁻¹, moving the atoms mostly along b, with 50% of its kinetic energy on O (26% on O3 and 12% on O1), 25% on P and 18% on Mg. A mode can be low because its atoms are heavy, so these shares needn't show which atom is held most loosely.", "At 600 K its phonons are strongly damped. Heat then also shifts their frequencies, which is left out, and can change the value by a third or more.", "A separate calculation of its harmonic spectrum, by frozen waves, found no imaginary mode at its own wavevectors."]}, "run_times": {"this_property": ["Drawing of randomly displaced supercells: 3 s on 4 vCPUs (AMD EPYC).", "r²SCAN single point, 54 runs: from 7 s (112 atoms, 2 k-points) to 19 s (140 atoms, 3 k-points) on 16 vCPUs, summing to 11 min.", "r²SCAN DFPT permittivity and Born charges with their ground state (28 atoms, 36 k-points, further k-points of its own for the field's response): 14 s on 16 vCPUs (AMD EPYC).", "phono3py and FourPhonon, phonon Boltzmann transport with three-phonon scattering and randomly sampled four-phonon processes, after a fit of force constants to given forces (28 atoms, 189 three-phonon q-points): 7.0 min on 16 vCPUs (AMD EPYC).", "Together these used 4.9 vCPU-hours."]}}